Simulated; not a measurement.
{"formula": "Ni2TaAl", "space_group": "Fm-3m", "property": "the formation energy and the cohesive energy", "method": {"name": "the RPA on formation and cohesion, starting from the crystal as relaxed in r²SCAN", "program": "VASP 6.6.1", "as_run": ["VASP calculated the energy by the RPA, with exact exchange, on r²SCAN's orbitals, for the structure that r²SCAN relaxed, and moved no atom."], "by_quantity": ["formation energy, cohesive energy: RPA"], "in_general": "Exact exchange plus correlation in the random-phase approximation (RPA), on r²SCAN's orbitals, for the relaxed crystal, its elements and most free atoms, without vibrations. It takes metals and magnets. In our tests it missed 41 measured formation enthalpies by 0.05 eV per atom on average, and r²SCAN by 0.07. Twelve light insulators' cohesive energies were 0.1 to 0.4 eV per atom below the measurements in Goldzak et al. (2022). VASP gives the exchange and correlation energies. In a second check, our DFT code repeats them for the crystal and most elements, but no free atom. Our own scripts combine and extrapolate runs with several cutoffs, k-meshes, boxes and frozen cores.", "caveats": ["The error is judged from the changes with the k-mesh and from tests against a second program. The cohesive energy's error also has an allowance for the free atoms, which is largest, and partly a guess, for an open d shell. Both errors leave out the RPA's own error.", "The RPA's orbitals, r²SCAN's and not PBEsol's, were chosen here partly because they matched measured energies and volumes slightly better, in tests that may have included this crystal."]}, "notes": ["VASP calculated the energy by the RPA, with exact exchange, on r²SCAN's orbitals, for the structure that r²SCAN relaxed, and moved no atom.", "The exact exchange has a correction for the frozen outer core of Al, from separate runs with and without those shells in the valence.", "The error is judged from the changes with the k-mesh and from tests against a second program. The cohesive energy's error also has an allowance for the free atoms, which is largest, and partly a guess, for an open d shell. Both errors leave out the RPA's own error. The calculations went as far as 125 k-points for Ni₂TaAl, with reduced cutoffs on the finest mesh."], "structure": {"cell": {"a": 5.935}, "sites": [["Ni", "8c", 0.25, 0.25, 0.25], ["Ta", "4a", 0, 0, 0], ["Al", "4b", 0.5, 0.5, 0.5]], "relaxed_in": "r²SCAN", "starting_structure": "a calculated one from the Materials Project"}, "values": {"formation_energy_by_the_RPA_in_eV_per_atom": -0.41, "cohesive_energy_by_the_RPA_in_eV_per_atom": 5.36}, "notes_on_the_results": {"notes": ["Formation energy by the RPA: −0.41 ± 0.04 eV per atom, from ferromagnetic fcc Ni (space group Fm-3m), bcc Ta (space group Im-3m) and fcc Al (space group Fm-3m), whose energies were found beforehand. r²SCAN makes the moments of metallic Ni too large, so the magnetic part of its energy is the RPA's on PBEsol's orbitals, which in VASP changes the metal's energy by only 0.001 eV for each Ni atom. Solid Ni, Ta and Al are as r²SCAN+rVV10 relaxed them.", "r²SCAN itself gives a formation energy of −0.474 eV per atom.", "Cohesive energy by the RPA: 5.36 ± 0.31 eV per atom, from free atoms, without zero-point motion. For comparison, it gives 4.3 ± 0.6 for ferromagnetic fcc Ni, 8.1 ± 0.3 for bcc Ta and 3.22 for fcc Al, in eV per atom.", "r²SCAN itself gives a cohesive energy of 5.69 eV per atom. On the same structure as the RPA, exact exchange alone gives −0.5 eV per atom, so that without correlation the crystal wouldn't be bound. All of these leave out spin–orbit coupling, which lowers a free atom of Ta, whose shell is open. That alone would make a measured cohesive energy lower, by up to about 0.15 eV per atom."], "on_the_method": {"uncertainty_of_the_calculation": {"formation energy": "0.04 eV per atom", "cohesive energy": "0.31 eV per atom"}}}, "run_times": {"this_calculation": ["Choice of k-meshes: 2 s on 4 vCPUs (Intel Xeon).", "VASP, r²SCAN ground state (4 atoms, 18×18×18 k-mesh): 2.3 min on 16 vCPUs (Intel Xeon).", "VASP, RPA@r²SCAN total energy with its ground state (4 atoms, 3×3×3 k-mesh, 460 eV cutoff, all bands, 307 eV response cutoff): 7.0 min on 16 vCPUs (Intel Xeon).", "VASP, EXX@r²SCAN energy with its ground state, 2 runs (4 atoms, 3×3×3 k-mesh): 39 to 73 s each on 16 vCPUs (Intel Xeon).", "VASP, RPA@r²SCAN total energy at reduced cutoffs with its ground state, 3 runs (4 atoms, 380 eV cutoff, bands to 220 eV, 150 eV response cutoff): from 79 s (3×3×3 k-mesh) to 7.2 min (5×5×5 k-mesh) on 16 vCPUs, summing to 11 min.", "Together these used 6.0 vCPU-hours."]}}